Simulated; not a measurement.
{"formula": "Ni2InSn", "space_group": "Pmm2", "property": "electric field gradients and quadrupole couplings", "method": {"name": "r²SCAN", "program": "our DFT code", "known_error": "In our tests on 74 crystals, 83 quadrupole couplings of various elements lay typically 10% from the measured ones, and within 25% four times in five, though small ones can be far off."}, "notes": ["The gradients are for atoms at rest. Vzz is the tensor's principal value of largest size. A coupling is the size of eQVzz/h, for the isotope's tabulated quadrupole moment Q (Stone, IAEA, INDC(NDS)-0833, 2021). A site's number counts its element's sites in the structure's order.", "Spin–orbit coupling is left out, which can move the gradients at and beside In and Sn. In our tests it moved some heavy elements' by next to nothing, and Bi's in Bi₂Se₃ by over half.", "The gradient at Ni1, Ni2, Ni3 and Ni4 is less sure than the known error says. In our repeats of gradients over 0.3 × 10²¹ V/m² that passed our other checks, our DFT code's and VASP's sizes differed by over a quarter at 17 of 48 sites of Ni and 12 of 44 of Ir, against 4% of all others."], "structure": {"cell": {"a": 4.368, "b": 5.189, "c": 8.99}, "sites": [["Ni", "1a", 0, 0, 0], ["Ni", "1b", 0, 0.5, 0.4988], ["Ni", "2g", 0, 0.2502, 0.7494], ["Ni", "2g", 0, 0.2514, 0.2511], ["In", "1c", 0.5, 0, 0.1646], ["In", "1c", 0.5, 0, 0.8328], ["In", "1d", 0.5, 0.5, 0.6684], ["Sn", "1a", 0, 0, 0.502], ["Sn", "1b", 0, 0.5, 0.9981], ["Sn", "1d", 0.5, 0.5, 0.3338]], "relaxed_in": "r²SCAN", "starting_structure": "a calculated one from the Materials Project"}, "values": {"sites": {"Ni1": {"Vzz_1e21_V_per_m2": -4.31, "asymmetry": 0.0, "isotope": "61Ni", "quadrupole_coupling_size_MHz": 16.9, "highest_NQR_line_MHz": 8.44}, "Ni2": {"Vzz_1e21_V_per_m2": -4.11, "asymmetry": 0.18, "isotope": "61Ni", "quadrupole_coupling_size_MHz": 16.1, "highest_NQR_line_MHz": 8.1}, "Ni3": {"Vzz_1e21_V_per_m2": -4.22, "asymmetry": 0.04, "isotope": "61Ni", "quadrupole_coupling_size_MHz": 16.5, "highest_NQR_line_MHz": 8.27}, "Ni4": {"Vzz_1e21_V_per_m2": -4.19, "asymmetry": 0.21, "isotope": "61Ni", "quadrupole_coupling_size_MHz": 16.4, "highest_NQR_line_MHz": 8.27}, "In1": {"Vzz_1e21_V_per_m2": -16.8, "asymmetry": 0.08, "Vzz_axis": "along a", "isotope": "115In", "quadrupole_coupling_size_MHz": 314, "highest_NQR_line_MHz": 52.4}, "In2": {"Vzz_1e21_V_per_m2": -16.7, "asymmetry": 0.0, "Vzz_axis": "along a", "isotope": "115In", "quadrupole_coupling_size_MHz": 312, "highest_NQR_line_MHz": 52.0}, "In3": {"Vzz_1e21_V_per_m2": -17.0, "asymmetry": 0.06, "Vzz_axis": "along a", "isotope": "115In", "quadrupole_coupling_size_MHz": 317, "highest_NQR_line_MHz": 52.8}, "Sn1": {"Vzz_1e21_V_per_m2": 42.3, "asymmetry": 0.02}, "Sn2": {"Vzz_1e21_V_per_m2": 41.7, "asymmetry": 0.02}, "Sn3": {"Vzz_1e21_V_per_m2": -15.8, "asymmetry": 0.02}}}, "ground_state": {"method": "r²SCAN", "program": "our DFT code", "energy_above_hull_meV_per_atom": 30, "magnetic_order": "none"}, "notes_on_the_results": {"notes": ["By Löwdin's projections, In1's p orbital along the axis of Vzz holds 0.95 electrons, and the two across it 0.70 each on average; In2's p orbital along the axis of Vzz holds 0.94 electrons, and the two across it 0.70 each on average; In3's p orbital along the axis of Vzz holds 0.94 electrons, and the two across it 0.70 each on average. These counts move charge from anions to cations, so they compare only between sites with like neighbours, and to about 0.03 electron. In our tests such counts followed large changes of a gradient, but not always those of about 10%.", "At Ni1, Ni2, Ni3, Ni4, Sn1, Sn2 and Sn3, a coarser mesh of k-points may change the gradient by up to a quarter, or by 0.04 × 10²¹ V/m² where it is small.", "The remaining notes are on the crystal's structure and ground state.", "The crystal lies 30 meV per atom above another structure of this formula, one from our own calculations in space group Pmm2 too but with its atoms arranged differently."]}, "run_times": {"this_property": ["Our DFT code, r²SCAN single point with electric field gradients, 2 runs (12 atoms): 20 s (448 k-points) and 37 s (900 k-points) on 16 vCPUs (AMD EPYC).", "Our DFT code, r²SCAN single point (12 atoms, 448 k-points): 33 s on 16 vCPUs (AMD EPYC).", "Together these used 24 vCPU-minutes."]}}